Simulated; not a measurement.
{"formula": "La3TiP5", "space_group": "P6_3/mcm", "property": "Seebeck coefficient against doping and temperature", "of": {"carriers": "holes"}, "method": {"name": "Boltzmann equation at a constant relaxation time, on r²SCAN's bands with spin–orbit coupling", "program": "The DFT code and BoltzTraP2 26.3.1", "known_error": "In our tests on six undoped semimetals at 300 K, it had the wrong sign in four, and missed the measured coefficients by 9 to 177 μV/K. In later tests with the DFT code on ScAs and WSi₂, whose bands overlap by over 1 eV, it had the right signs, and missed their small coefficients by up to 7 μV/K. Our only test on a doped crystal whose bands overlap by over 0.1 eV in r²SCAN was Cu₃SbSe₄, which is really a semiconductor, and there it missed measured coefficients by up to 340 μV/K."}, "notes": ["Each mass is that of one parabolic band with as many holes and the same conductivity or Seebeck coefficient. Those are of the holes alone, and count the undoped crystal's own among them.", "The values without an axis are for grains of all orientations side by side.", "While one sign of carrier conducts, the coefficient depends on how the relaxation time changes with energy, and not on its length. The second set of values has scattering in proportion to the density of states, which in doped crystals missed measurements by more, nearly always falling short, and sometimes had the wrong sign. Among undoped semimetals it had the measured sign in CoSi, NbP, NbAs, TaAs and ScAs, but on r²SCAN's bands not in Fe₂VAl.", "Doping only moves the Fermi level in the static crystal's bands, which is crude at 10²¹ per cm³. Phonon drag and polarons are left out, and whether the crystal can be so doped or so heated isn't calculated."], "caution": "Some of these results are doubtful; see the notes after them.", "values": {"net_doping_per_cm3": [1e+18, 1e+19, 1e+20, 1e+21], "seebeck_coefficient_microvolt_per_K": {"300 K": [12, 12, 11, 6], "600 K": [20, 19, 19, 12], "900 K": [25, 25, 24, 18]}, "seebeck_coefficient_with_scattering_by_density_of_states_microvolt_per_K": {"300 K": [0, 0, 1, 13], "600 K": [17, 17, 17, 13], "900 K": [26, 26, 25, 17]}, "seebeck_coefficient_by_axis_microvolt_per_K": {"a": {"300 K": [31, 31, 29, 18], "600 K": [52, 52, 50, 33], "900 K": [60, 60, 58, 42]}, "c": {"300 K": [8, 8, 7, 2], "600 K": [12, 12, 11, 6], "900 K": [17, 17, 16, 12]}}, "conductivity_over_relaxation_time_1e18_per_ohm_m_s": {"300 K": [230, 230, 230, 250], "600 K": [220, 220, 220, 240], "900 K": [220, 220, 220, 240]}, "conductivity_over_relaxation_time_by_axis_1e18_per_ohm_m_s": {"a": {"300 K": [63, 63, 65, 84], "600 K": [62, 62, 64, 81], "900 K": [63, 63, 64, 78]}, "c": {"300 K": [550, 550, 560, 580], "600 K": [540, 540, 540, 570], "900 K": [530, 530, 540, 560]}}, "undoped_seebeck_coefficient_microvolt_per_K": {"300 K": 12, "600 K": 20, "900 K": 25}, "undoped_seebeck_coefficient_with_scattering_by_density_of_states_microvolt_per_K": {"300 K": 0, "600 K": 17, "900 K": 26}, "undoped_seebeck_coefficient_by_axis_microvolt_per_K": {"a": {"300 K": 31, "600 K": 52, "900 K": 60}, "c": {"300 K": 8, "600 K": 12, "900 K": 17}}, "undoped_conductivity_over_relaxation_time_1e18_per_ohm_m_s": {"300 K": 230, "600 K": 220, "900 K": 220}, "undoped_conductivity_over_relaxation_time_by_axis_1e18_per_ohm_m_s": {"a": {"300 K": 63, "600 K": 62, "900 K": 63}, "c": {"300 K": 550, "600 K": 540, "900 K": 530}}, "undoped_carriers_of_each_sign_per_cm3": {"300 K": 1.8e+21, "600 K": 1.9e+21, "900 K": 2e+21}, "fermi_level_below_the_valence_band_top_eV": {"300 K": [0.41, 0.41, 0.42, 0.5], "600 K": [0.41, 0.41, 0.42, 0.5], "900 K": [0.41, 0.41, 0.42, 0.5]}, "conductivity_mass_in_electron_masses": {"300 K": [0.83, 0.83, 0.83, 0.88], "600 K": [0.88, 0.88, 0.88, 0.9], "900 K": [0.91, 0.91, 0.91, 0.93]}, "seebeck_mass_in_electron_masses": {"300 K": [1.7, 1.7, 1.6, 1.1], "600 K": [1.6, 1.6, 1.5, 1.2], "900 K": [1.4, 1.4, 1.4, 1.2]}, "highest_power_factor_over_relaxation_time_1e10_W_per_m_K2_s": {"300 K": 3.3, "600 K": 8.4, "900 K": 14}, "doping_at_that_power_factor_per_cm3": {"300 K": 1e+17, "600 K": 1e+17, "900 K": 1e+17}, "seebeck_coefficient_at_that_power_factor_microvolt_per_K": {"300 K": 12, "600 K": 20, "900 K": 25}, "overlap_of_these_bands_eV": 1.05}, "structure": {"cell": {"a": 8.792, "c": 5.79}, "sites": [["La", "6g", 0.3802, 0, 0.25], ["Ti", "2b", 0, 0, 0], ["P", "4d", "1/3", "2/3", 0], ["P", "6g", 0.7629, 0, 0.25]], "relaxed_in": "r²SCAN", "starting_structure": "a calculated one from the Open Quantum Materials Database"}, "ground_state": {"method": "r²SCAN", "program": "dft", "energy_above_hull_meV_per_atom": 89, "magnetic_order": "none"}, "notes_on_the_results": {"notes": ["The undoped crystal's own electrons and holes change the coefficient by 10 μV/K or more up to 10²¹ per cm³ at 300 K, up to 10²¹ at 600 K and up to 10²¹ at 900 K, and the second set's often at heavier doping and lower temperature too. Those values hang on the overlap, and on giving electrons and holes the same relaxation time. r²SCAN can close a real gap. HSE06 gives these bands no gap.", "The bands have an overlap of 1.05 eV, against an overlap of 1.10 eV without spin–orbit coupling. A narrow gap or an overlap can change much with the method, and these results with it. r²SCAN puts empty f bands too low and filled ones too high, so these results would be unreliable if the narrow f bands of La lay near a band edge, which this calculation doesn't tell.", "Within 0.3 eV of their top, the valence bands have maxima at Γ (one valley).", "BoltzTraP2 interpolated the bands from 616 k-points that symmetry leaves distinct, and misses further points in and around the overlap by about 6 meV.", "If the real crystal has a gap, even HSE06 may leave it too narrow or closed, since the structure was relaxed without one, which can move the bonds that set it.", "The undoped values hang on the overlap, and the coefficient above all on the assumption that electrons and holes have the same relaxation time.", "The highest power factor is sought among the dopings of 10¹⁷ to 10²¹ per cm³ that give the coefficient the carriers' own sign, and leave the Fermi level within 0.5 eV of the overlap. At 300, 600 and 900 K it is still rising at one of those limits. At 300, 600 and 900 K its coefficient is under 100 μV/K in size, so the carriers' own conduction of heat would leave a poor thermoelectric."]}, "run_times": {"this_property": ["r²SCAN+SOC single point with band energies, 6 runs (18 atoms, 175 k-points): from 32 s (bands at 20 k-points) to 1.9 min (bands at 127 k-points) on 16 vCPUs (AMD EPYC), summing to 8.5 min.", "BoltzTraP2, band interpolation and Boltzmann transport (18 atoms, 20 bands, 616 irreducible k-points): 17 s on 4 vCPUs (AMD EPYC).", "BoltzTraP2, band interpolation and search for valleys (18 atoms, 20 bands, 616 irreducible k-points): 12 s on 4 vCPUs (AMD EPYC).", "Together these used 2.3 vCPU-hours."]}}